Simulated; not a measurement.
{"formula": "NaPdH3", "space_group": "Pm-3m", "property": "Bader charges", "method": {"name": "r²SCAN, with Bader's analysis of the density", "program": "our DFT code", "known_error": "In our tests on over 100 crystals, our DFT code's and VASP's mean charges of an element differed by 0.01 e in the median, and by about 0.3 e at most, in perchlorates, where our DFT code's match a calculation with all the electrons."}, "notes": ["A Bader charge is not an oxidation state: in a salt it's usually smaller, and in an alloy it also counts how the atoms share the space.", "Our own script averages the atoms' charges, and gives any maximum of the density on a bond between two like atoms of a non-metal or metalloid to those atoms.", "Electrons between the atoms, as in an electride, count as an atom's unless the density has a maximum there."], "structure": {"cell": {"a": 3.578}, "sites": [["Na", "1a", 0, 0, 0], ["Pd", "1b", 0.5, 0.5, 0.5], ["H", "3c", 0, 0.5, 0.5]], "relaxed_in": "r²SCAN", "starting_structure": "a calculated one, made by putting other elements into a structure from the Materials Project or the Crystallography Open Database and relaxing it with the learned potential PET-OMat"}, "values": {"mean_charges_e": {"Na": 0.85, "Pd": -0.03, "H": -0.27}, "mean_basin_volumes_Å3": {"Na": 8.2, "Pd": 19.0, "H": 6.2}}, "ground_state": {"method": "r²SCAN", "program": "our DFT code", "energy_above_hull_meV_per_atom": 0, "magnetic_order": "none"}, "run_times": {"this_property": ["Our DFT code, r²SCAN single point with Bader charges (5 atoms, 2,048 k-points): 2 s on 4 vCPUs (AMD EPYC)."]}}